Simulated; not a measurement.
{"what": "The passage of one Sc atom through monolayer 1T-PtS₂ with no defect.", "series": ["Metals through monolayer 1T-PtS₂ with no defect (the metal changes)", "Sc through openings in monolayer 1T-PtS₂ (the opening changes)", "Sc through sheets with no defect (the sheet changes)"], "method": "Plane-wave PAW DFT in our DFT code, with a smooth cutoff about 570 eV, Gaussian smearing of 0.01 eV, a dipole correction and a search for lower electronic states at each minimum and top. Structures, and every value that names no other method, are from r²SCAN+rVV10 on Γ alone, at its own lattice constant. The values of HSE06+rVV10, rev-vdW-DF2, RPBE are single points at those structures, and not their own minima or saddles. HSE06's rVV10 has our DFT code's own fitted damping. RPBE has no dispersion. Each value under energies includes the change that r²SCAN+rVV10 gave on a Γ-centred 3×3 k-mesh. The periodic cell is neutral, with one guest, and the sheet free-standing, with no substrate, metal film or field. Energies are static, with no zero-point or thermal terms, and with collinear spin and no spin–orbit coupling.", "search": "The learned potential PET-MAD-S 1.6 proposed the structures: it dropped the atom on up to ten spots of each face (or of one, where they're alike) and put it at 16 random places in the sheet, all within 2.4 Å of the cell's middle, and relaxed 10 ways through, of which 3 had their minima relaxed in DFT. The minima and tops given here were then relaxed in r²SCAN+rVV10, with every atom free and the cell fixed, the tops by a climbing elastic band. The atom was also dropped on any of the usual sites that those lacked in r²SCAN+rVV10 itself. The path is the lowest over all those hops, which may be joined through copies by symmetry. Hops that looked far lower than the highest weren't climbed. No search was made for a path on which one of the sheet's atoms goes on in the guest's place, so a lower route may exist.", "lab_check": "The barriers are unchecked, as we found no measured one for a metal's passage through a known opening. Against related measurements, mostly on supported sheets or bulk crystals, r²SCAN+rVV10 missed two of our marks. Taking a top under the free atom's energy plus 0.3 eV as passable, it gave 4 of 5 reported outcomes (3 of them inferred with DFT's help), but not the only one that was blocked, Au at bilayer silica. For K on graphene it gave a binding 46% (0.46 eV) stronger, and a height just over 7% lower, than those on graphite, against marks of 25% and 7%. It met our marks on 6 bond lengths in graphene's holes (1.2% off on average; 4 are EXAFS fits of N-doped carbon powders) and on adatoms' sites and magnetism (5 of 6 right, but not Co's site).", "known_errors": "The search can miss a lower path or minimum. A second one, with other random starts and twice the effort, moved 5 of 58 random cases' barriers by over 0.1 eV: one down by 0.4 eV (53%), and four up by 8 to 14%. Another learned potential led DFT to a barrier over 0.1 eV lower in 2 of 27 (by 4 to 5%), and to such a deeper minimum in 1 of 28 (by 7% of its binding). Cells about twice as large moved 10 barriers by 0.05 eV on average (1.5% of their mean, but 45% of the smallest), and their binding energies by up to 7%, though the cases that depend most on the k-mesh weren't among them. In 4 cases VASP, on the same structures, differed by up to 0.02 eV in the barrier (at most 8%) and up to 0.13 eV in the binding energy (29% of that one).", "definitions": "A minimum counts if the guest has pulled none of the sheet's atoms from its place, or else only where no other was found. A landing is the lowest such one that an atom dropped from that side relaxed into, which can lie within the sheet, or at which the proposed paths stopped at over 1.8 Å from the middle on that side, if the way from there has the same top. A barrier is the path's top over that landing, so it leaves out the energy to get away again afterwards. The binding energy is the free atom's and the empty sheet's, less that of the deepest minimum that counts, which needn't lie on the path. A height is over the sheet's middle plane, as that lies about the atom. The solid metal is hcp Sc.", "empty_sheet": {"cell": "Pt16S32", "unstrained_lattice_constant_A": 3.524, "faces_are_alike": true, "widest_straight_channel_radius_to_the_nuclei_A": 1.16, "cell_moment_muB": {"r²SCAN+rVV10": 0.0, "HSE06+rVV10": 0.0, "rev-vdW-DF2": 0.0, "RPBE": 0.0}, "highest_filled_and_lowest_empty_level_from_the_upper_vacuum_eV": {"r²SCAN+rVV10": [-6.82, -4.58], "HSE06+rVV10": [-7.11, -4.36]}}, "free_atom_moment_muB": {"r²SCAN+rVV10": 1.0, "HSE06+rVV10": 1.0, "rev-vdW-DF2": 1.0, "RPBE": 1.0}, "outcome": "A trap lies on the path, out of which the atom has to climb about 2.1 eV in r²SCAN+rVV10, more than the barrier from above. In its deepest minimum the guest has taken the site of one Pt, which it has pushed 1.7 Å away. That minimum still counts, as that atom keeps at least half of its bonds.", "energies": {"barrier_from_above_eV": {"r²SCAN+rVV10": 0.69, "HSE06+rVV10": 0.9, "rev-vdW-DF2": 0.56, "RPBE": 0.55}, "binding_energy_eV": {"r²SCAN+rVV10": 6.11, "HSE06+rVV10": 5.77, "rev-vdW-DF2": 5.88, "RPBE": 5.35}, "top_over_the_free_atom_eV": {"r²SCAN+rVV10": -3.91, "HSE06+rVV10": -3.52, "rev-vdW-DF2": -3.78, "RPBE": -3.09}, "top_over_the_deepest_minimum_eV": {"r²SCAN+rVV10": 2.21, "HSE06+rVV10": 2.25, "rev-vdW-DF2": 2.1, "RPBE": 2.25}, "deepest_minimum_over_the_solid_metal_eV": {"r²SCAN+rVV10": -1.92}, "top_over_the_solid_metal_eV": {"r²SCAN+rVV10": 0.29}}, "agreement": {"barrier_from_above": "The 4 functionals span 0.35 eV (51% of r²SCAN+rVV10's value), and agree on the sign.", "binding_energy": "The 4 functionals span 0.76 eV (12% of r²SCAN+rVV10's value), and agree on the sign.", "top_over_the_free_atom": "The 4 functionals span 0.82 eV (21% of r²SCAN+rVV10's value), and agree on the sign."}, "landing_from_above": {"height_A": 1.55, "nearest_neighbours_A": {"S": [2.41, 2.41, 2.47, 2.72], "Pt": [2.63, 2.73, 2.85]}, "guest_hirshfeld_moment_muB": 0.03, "guest_bader_charge_e": 1.74, "sheet_bonds_opened": ["Pt–S from 2.39 to 3.10 Å", "Pt–S from 2.39 to 3.42 Å"], "largest_move_of_a_sheet_atom_A": 0.92, "cell_moment_muB": {"r²SCAN+rVV10": 1.0, "HSE06+rVV10": 1.0, "rev-vdW-DF2": 1.0, "RPBE": 1.0}, "highest_filled_and_lowest_empty_level_from_the_upper_vacuum_eV": {"r²SCAN+rVV10": [-5.27, -4.77], "HSE06+rVV10": [-5.64, -4.56]}}, "deepest_minimum": {"height_A": 0.73, "nearest_neighbours_A": {"S": [2.45, 2.45, 2.48, 2.81], "Pt": [2.48]}, "guest_hirshfeld_moment_muB": 0.01, "guest_bader_charge_e": 1.81, "sheet_bonds_opened": ["Pt–S from 2.39 to 4.10 Å", "Pt–S from 2.39 to 3.65 Å", "Pt–S from 2.39 to 4.10 Å"], "largest_move_of_a_sheet_atom_A": 1.68, "cell_moment_muB": {"r²SCAN+rVV10": 1.0, "HSE06+rVV10": 1.0, "rev-vdW-DF2": 1.0, "RPBE": 1.0}, "highest_filled_and_lowest_empty_level_from_the_upper_vacuum_eV": {"r²SCAN+rVV10": [-5.84, -5.23], "HSE06+rVV10": [-6.19, -4.98]}}, "top_of_the_path": {"height_A": -0.4, "nearest_neighbours_A": {"S": [2.39, 2.42, 2.43], "Pt": [2.46, 2.87, 2.89]}, "guest_hirshfeld_moment_muB": 0.0, "guest_bader_charge_e": 1.74, "sheet_bonds_opened": ["Pt–S from 2.39 to 4.25 Å", "Pt–S from 2.39 to 3.79 Å", "Pt–S from 2.39 to 3.57 Å", "Pt–S from 2.39 to 3.64 Å"], "sheet_bonds_made": ["Pt–Pt from 3.52 to 2.53 Å", "Pt–Pt from 3.52 to 2.61 Å"], "largest_move_of_a_sheet_atom_A": 1.56, "cell_moment_muB": {"r²SCAN+rVV10": 1.0, "HSE06+rVV10": 1.0, "rev-vdW-DF2": 1.0, "RPBE": 1.0}, "highest_filled_and_lowest_empty_level_from_the_upper_vacuum_eV": {"r²SCAN+rVV10": [-5.71, -5.06], "HSE06+rVV10": [-6.11, -4.82]}, "energy_of_bending_the_sheet_alone_eV": 6.2}, "path": {"about": "From above to below, in r²SCAN+rVV10, without the finer mesh. Energies count from the landing from above, and the images' include the smearing's entropy.", "steps": [{"minimum_eV": 0.0, "height_A": 1.55, "nearest_neighbours_A": {"S": [2.41, 2.41, 2.47, 2.72], "Pt": [2.63, 2.73, 2.85]}}, {"hop": "climbed", "top_eV": 0.28, "images_height_A": [1.55, 1.44, 1.3, 1.2, 0.73], "images_eV": [0.0, 0.28, -0.07, -0.89, -1.46], "images_cell_moment_muB": [1.0, 1.0, 1.0, 1.0, 1.0]}, {"minimum_eV": -1.46, "height_A": 0.73, "nearest_neighbours_A": {"S": [2.45, 2.45, 2.48, 2.81], "Pt": [2.48]}}, {"hop": "climbed", "top_eV": -0.16, "images_height_A": [0.73, 0.63, 0.49, 0.47, 0.58, 0.26], "images_eV": [-1.46, -1.12, -0.71, -0.63, -0.16, -0.43], "images_cell_moment_muB": [1.0, 1.0, 1.0, 1.0, 1.0, 1.0]}, {"minimum_eV": -0.43, "height_A": 0.26, "nearest_neighbours_A": {"S": [2.42, 2.43, 2.57, 2.59, 2.62], "Pt": [2.63, 3.02, 3.25]}}, {"hop": "climbed", "top_eV": 0.64, "images_height_A": [0.26, 0.05, -0.08, -0.4, -0.69, -0.8, -0.78, -0.58, -0.73], "images_eV": [-0.43, -0.3, 0.14, 0.64, 0.43, 0.23, -0.14, -0.85, -1.46], "images_cell_moment_muB": [1.0, 1.0, 1.0, 1.0, 1.0, 1.0, 1.0, 1.0, 1.0]}, {"minimum_eV": -1.46, "height_A": -0.73, "nearest_neighbours_A": {"S": [2.45, 2.45, 2.48, 2.81], "Pt": [2.48]}}, {"hop": "climbed", "top_eV": 0.28, "images_height_A": [-0.73, -1.2, -1.3, -1.44, -1.55], "images_eV": [-1.46, -0.89, -0.07, 0.28, 0.0], "images_cell_moment_muB": [1.0, 1.0, 1.0, 1.0, 1.0]}, {"minimum_eV": 0.0, "height_A": -1.55, "nearest_neighbours_A": {"S": [2.41, 2.41, 2.47, 2.72], "Pt": [2.63, 2.73, 2.85]}}], "higher_paths_tops_eV": [1.58]}, "structures": {"about": "Cartesian positions in Å, from r²SCAN+rVV10, of the guest and of 24 of the sheet's atoms about its way.", "cell": [[14.094, 0.0, 0.0], [-7.047, 12.206, 0.0], [0.0, 0.0, 16.0]], "empty": ["Pt -0.88 1.53 0.00", "S 0.88 0.51 1.25", "S -0.88 -0.51 -1.25", "S -0.88 3.56 1.25", "S -2.64 2.54 -1.25", "Pt 2.64 -4.58 0.00", "Pt 0.88 -1.53 0.00", "S 2.64 -2.54 1.25", "S 0.88 -3.56 -1.25", "Pt 2.64 1.53 0.00", "S 4.40 0.51 1.25", "S 2.64 -0.51 -1.25", "Pt 0.88 4.58 0.00", "S 2.64 3.56 1.25", "S 0.88 2.54 -1.25", "Pt 4.40 -1.53 0.00", "S 4.40 -3.56 -1.25", "S 4.40 2.54 -1.25", "S -2.64 0.51 1.25", "S -4.40 -0.51 -1.25", "Pt -0.88 -4.58 0.00", "Pt -2.64 -1.53 0.00", "S -0.88 -2.54 1.25", "S -2.64 -3.56 -1.25"], "landing_from_above": ["Sc -0.79 -0.66 1.78", "Pt -0.80 1.59 0.04", "S 1.13 0.68 1.20", "S -0.98 -0.58 -0.93", "S -0.81 3.61 1.20", "S -2.61 2.48 -1.13", "Pt 2.63 -4.54 0.01", "Pt 1.00 -1.45 0.01", "S 2.73 -2.46 1.18", "S 0.80 -3.47 -1.06", "Pt 2.78 1.61 -0.21", "S 4.47 0.56 1.08", "S 2.94 -0.35 -1.56", "Pt 0.91 4.58 -0.12", "S 2.70 3.60 1.10", "S 1.01 2.62 -1.44", "Pt 4.45 -1.49 -0.12", "S 4.38 -3.56 -1.30", "S 4.51 2.58 -1.45", "S -3.06 0.28 1.72", "S -4.36 -0.53 -1.15", "Pt -0.93 -4.60 0.14", "Pt -2.83 -1.65 0.27", "S -1.48 -2.97 1.80", "S -2.67 -3.55 -1.13"], "deepest_minimum": ["Sc 0.75 -1.45 0.78", "Pt -0.86 1.53 0.08", "S 0.92 0.86 1.57", "S -0.91 -0.49 -1.26", "S -0.91 3.59 1.30", "S -2.60 2.51 -1.21", "Pt 2.61 -4.58 -0.01", "Pt 1.12 -1.67 -1.65", "S 2.83 -2.65 1.42", "S 0.78 -3.91 -1.47", "Pt 2.66 1.59 0.06", "S 4.43 0.53 1.27", "S 2.89 -0.25 -1.46", "Pt 0.86 4.60 0.06", "S 2.63 3.60 1.33", "S 0.88 2.56 -1.17", "Pt 4.39 -1.49 -0.01", "S 4.37 -3.54 -1.25", "S 4.40 2.56 -1.22", "S -2.64 0.51 1.31", "S -4.35 -0.53 -1.21", "Pt -0.92 -4.63 0.06", "Pt -2.63 -1.55 0.08", "S -1.16 -2.75 1.57", "S -2.66 -3.57 -1.17"], "top_of_the_path": ["Sc 0.87 -0.56 -0.56", "Pt -0.92 1.62 -0.02", "S 0.87 0.80 1.41", "S -1.28 -0.19 -1.62", "S -0.86 3.57 1.33", "S -2.68 2.61 -1.24", "Pt 2.80 -4.65 0.19", "Pt 0.98 -3.01 -0.48", "S 2.62 -2.51 1.21", "S 0.40 -3.91 -2.36", "Pt 2.69 1.62 0.01", "S 4.41 0.55 1.26", "S 3.06 -0.22 -1.54", "Pt 0.89 4.61 0.09", "S 2.63 3.58 1.35", "S 0.89 2.63 -1.25", "Pt 4.42 -1.48 -0.01", "S 4.45 -3.59 -1.14", "S 4.44 2.60 -1.21", "S -2.64 0.53 1.21", "S -4.48 -0.48 -1.23", "Pt -0.99 -4.64 0.04", "Pt -2.65 -1.48 -0.10", "S -0.83 -2.48 1.06", "S -2.70 -3.58 -1.25"]}, "run_times": ["relaxation with r²SCAN+rVV10 in our DFT code (3 atoms): 8 s on 8 vCPUs (AMD EPYC).", "starting structures, relaxed by the learned potential PET-MAD-S 1.6 (48 atoms): 29 s on 4 vCPUs (AMD EPYC).", "r²SCAN+rVV10 relaxations in our DFT code, with searches for lower electronic states, 10 runs (48 to 49 atoms): 41 to 417 s each on 16 vCPUs (AMD EPYC, Intel Xeon).", "a search for resting places and paths, by the learned potential PET-MAD-S 1.6 (49 atoms): 1,264 s on 8 vCPUs (AMD EPYC).", "r²SCAN+rVV10 climbing elastic band in our DFT code, with a search for lower electronic states at its top, 7 runs (49 atoms): 594 to 1,863 s each on 16 vCPUs (AMD EPYC, Intel Xeon).", "single points in our DFT code, with searches for lower electronic states, by r²SCAN+rVV10, rev-vdW-DF2, RPBE, 5 runs (1 to 49 atoms): 60 to 1,059 s each on 16 vCPUs (AMD EPYC, Intel Xeon).", "HSE06+rVV10 single point in our DFT code, started from r²SCAN+rVV10's, with searches for lower electronic states, 4 runs (48 to 49 atoms): 24 to 33 s each on one H100.", "single points in our DFT code, with searches for lower electronic states, by r²SCAN+rVV10 (48 atoms): 187 s on 16 vCPUs (AMD EPYC).", "HSE06+rVV10 single point in our DFT code, started from r²SCAN+rVV10's, with searches for lower electronic states (1 atoms): 14 s on one H200.", "r²SCAN+rVV10 relaxation of the solid metal in our DFT code (2 atoms): 51 s on 8 vCPUs (AMD EPYC)."]}